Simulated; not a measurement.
{"formula": "NiAlAtO6", "space_group": "P4_2nm", "property": "electric field gradients and quadrupole couplings", "method": {"name": "r²SCAN+U (U = 2.4 eV on Ni)", "program": "our DFT code", "known_error": "In our tests on 74 crystals, none a known magnet or with a U, 83 quadrupole couplings lay typically 10% from the measured ones, but small ones can be far off, and in four salts with nearly degenerate d orbitals Fe's Mössbauer splittings were mostly 1.6 to 3 times too large."}, "notes": ["The gradients are for atoms at rest. Vzz is the tensor's principal value of largest size. A coupling is the size of eQVzz/h, for the isotope's tabulated quadrupole moment Q (Stone, IAEA, INDC(NDS)-0833, 2021). A site's number counts its element's sites in the structure's order.", "Spin–orbit coupling is left out, which can move the gradients at and beside At. In our tests it moved some heavy elements' by next to nothing, and Bi's in Bi₂Se₃ by over half.", "The gradient at Ni is less sure than the known error says. In our repeats of gradients over 0.3 × 10²¹ V/m² that passed our other checks, our DFT code's and VASP's sizes differed by over a quarter at 17 of 48 sites of Ni and 12 of 44 of Ir, against 4% of all others.", "We haven't compared a gradient at At with measurement, so the known error doesn't cover it.", "The gradients are those of the magnetic state, whose order, uneven filling of the orbitals or slight distortion can give a site a gradient or an asymmetry that the structure's symmetry forbids. Where it makes a site's atoms differ, the largest is given. An NQR line leaves out the hyperfine field of that order, which would split it.", "The remaining notes are on the crystal's structure and ground state.", "Nearly all the compounds of At from which the hull is built are copies of like elements' compounds, so a missing competing phase is likelier than usual.", "Spin–orbit coupling, left out unless a result names it, is strong in At. In our r²SCAN tests it raised four astatides' formation energies by 0.2 eV per At atom, lowered KAtF₄'s by as much, and narrowed the astatides' gaps by up to 0.9 eV.", "In our tests on oxides of divalent Mn or Ni, the gap in r²SCAN with a U was mostly too narrow, by up to 1.8 eV.", "r²SCAN+U can choose the wrong magnetic order, or give one to a crystal that really has none."], "caution": "The crystal's structure or ground state is in some doubt; see the notes after the results.", "values": {"sites": {"Ni": {"Vzz_1e21_V_per_m2": -1.84, "asymmetry": 0.23, "isotope": "61Ni", "quadrupole_coupling_size_MHz": 7.21, "highest_NQR_line_MHz": 3.64}, "Al": {"Vzz_1e21_V_per_m2": -0.73, "asymmetry": 0.08, "Vzz_axis": "along c", "isotope": "27Al", "quadrupole_coupling_size_MHz": 2.57, "highest_NQR_line_MHz": 0.77}, "At": {"Vzz_1e21_V_per_m2": 7.0, "asymmetry": 0.67}, "O1": {"Vzz_1e21_V_per_m2": 14.6, "asymmetry": 0.63, "isotope": "17O", "quadrupole_coupling_size_MHz": 9.04, "highest_NQR_line_MHz": 2.54}, "O2": {"Vzz_1e21_V_per_m2": 15.2, "asymmetry": 0.72, "isotope": "17O", "quadrupole_coupling_size_MHz": 9.44, "highest_NQR_line_MHz": 2.62}, "O3": {"Vzz_1e21_V_per_m2": 14.2, "asymmetry": 0.58, "isotope": "17O", "quadrupole_coupling_size_MHz": 8.77, "highest_NQR_line_MHz": 2.49}}}, "structure": {"cell": {"a": 4.611, "c": 9.096}, "sites": [["Ni", "2a", 0, 0, 0], ["Al", "2a", 0, 0, 0.3305], ["At", "2a", 0, 0, 0.6668], ["O", "4c", 0.1909, 0.1909, 0.4928], ["O", "4c", 0.2046, 0.2046, 0.8319], ["O", "4c", 0.1911, 0.1911, 0.174]], "relaxed_in": "r²SCAN+U (U = 2.4 eV on Ni)", "starting_structure": "a guess, made by putting other elements into another crystal's structure, with its cell estimated from like compounds, by learned potentials and a fit to DFT's volumes"}, "ground_state": {"method": "r²SCAN+U", "program": "our DFT code", "energy_above_hull_meV_per_atom": 95, "magnetic_order": "antiferromagnetic"}, "notes_on_the_results": {"notes": ["By Löwdin's projections, Al's p orbital along the axis of Vzz holds 0.44 electrons, and the two across it 0.43 each on average. These counts move charge from anions to cations, so they compare only between sites with like neighbours, and to about 0.03 electron. In our tests an imbalance of under 0.2 electron followed the gradient poorly.", "The remaining notes are on the crystal's structure and ground state.", "The electrons with a U may settle in several states, and this is the lowest that a search found in this cell.", "The ground state's band edges weren't searched for again with spin–orbit coupling, so its gap with that may be too wide."]}, "run_times": {"this_property": ["Our DFT code, r²SCAN+U single point with electric field gradients (36 atoms, 96 k-points, spin-polarised): 2.8 min on 16 vCPUs (Intel Xeon).", "Our DFT code, r²SCAN+U single point (36 atoms, 96 k-points, spin-polarised): 2.8 min on 16 vCPUs (Intel Xeon).", "Together these used 89 vCPU-minutes."]}}